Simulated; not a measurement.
{"formula": "In5As3Se3", "space_group": "Pmm2", "property": "Seebeck coefficient against doping and temperature", "of": {"carriers": "holes"}, "method": {"name": "Boltzmann equation at a constant relaxation time, on r²SCAN's bands with spin–orbit coupling and without rVV10", "program": "The DFT code and BoltzTraP2 26.3.1", "known_error": "In our tests on 18 doped crystals with gaps under 1 eV in r²SCAN, it missed 76 measured coefficients by 24 μV/K in the median, and nine in ten by under 100. Our checks add no k-points between the lines that a note describes, so a value can occasionally be off by several times what they show, above all where many bands cross near an edge, as in a supercell."}, "notes": ["The undoped values hang on the gap, and the coefficient above all on the assumption that electrons and holes have the same relaxation time. At 300 K they hold only for a perfect crystal, since a real one's defects can outnumber so few carriers.", "Each mass is that of one parabolic band with as many holes and the same conductivity or Seebeck coefficient. Those are of the holes alone, and count the undoped crystal's own among them.", "While one sign of carrier conducts, the coefficient depends on how the relaxation time changes with energy, and not on its length. The second set of values has scattering in proportion to the density of states, which in doped crystals missed measurements by more, nearly always falling short, and sometimes had the wrong sign.", "The highest power factor is sought among the dopings of 10¹⁷ to 10²¹ per cm³ that give the coefficient the carriers' own sign, and leave the Fermi level within 0.5 eV of the gap.", "Doping only moves the Fermi level in the static crystal's bands, which is crude at 10²¹ per cm³. Phonon drag and polarons are left out, and whether the crystal can be so doped or so heated isn't calculated."], "caution": "Some of these results are doubtful; see the notes after them.", "structure": {"cell": {"a": 4.221, "b": 12.622, "c": 5.993}, "sites": [["In", "1a", 0, 0, 0], ["In", "2g", 0, 0.3454, 0.0093], ["In", "2h", 0.5, 0.1721, 0.5038], ["As", "1c", 0.5, 0, 0.2573], ["As", "2g", 0, 0.1735, 0.7608], ["Se", "1b", 0, 0.5, 0.7416], ["Se", "2h", 0.5, 0.351, 0.2812]], "relaxed_in": "r²SCAN+rVV10", "starting_structure": "a calculated one, made by putting other elements into a structure from the Materials Project or the Crystallography Open Database and relaxing it with the learned potential PET-OMat"}, "values": {"net_doping_per_cm3": [1e+18, 1e+19, 1e+20, 1e+21], "seebeck_coefficient_microvolt_per_K": {"300 K": [540, 342, 150, 33], "600 K": [83, 404, 221, 66], "900 K": [-190, 162, 262, 96]}, "seebeck_coefficient_with_scattering_by_density_of_states_microvolt_per_K": {"300 K": [510, 318, 128, 33], "600 K": [-403, -48, 183, 54], "900 K": [-219, -305, 42, 73]}, "seebeck_coefficient_by_axis_microvolt_per_K": {"a": {"300 K": [540, 343, 152, 36], "600 K": [294, 413, 224, 66], "900 K": [-86, 301, 266, 90]}, "b": {"300 K": [497, 312, 145, 71], "600 K": [-475, -216, 284, 246], "900 K": [-290, -373, 200, 324]}, "c": {"300 K": [536, 338, 142, -11], "600 K": [-148, 366, 194, 51], "900 K": [-255, -53, 233, 122]}}, "conductivity_over_relaxation_time_1e18_per_ohm_m_s": {"300 K": [0.027, 0.27, 2.5, 15], "600 K": [0.047, 0.23, 2.1, 15], "900 K": [0.43, 0.31, 1.9, 15]}, "conductivity_over_relaxation_time_by_axis_1e18_per_ohm_m_s": {"a": {"300 K": [0.07, 0.7, 6.5, 43], "600 K": [0.089, 0.59, 5.6, 42], "900 K": [0.57, 0.66, 5.0, 40]}, "b": {"300 K": [0.00019, 0.0018, 0.014, 0.16], "600 K": [0.022, 0.0039, 0.015, 0.25], "900 K": [0.37, 0.11, 0.037, 0.57]}, "c": {"300 K": [0.011, 0.11, 1.0, 3.0], "600 K": [0.029, 0.085, 0.77, 3.3], "900 K": [0.36, 0.16, 0.61, 3.8]}}, "undoped_seebeck_coefficient_microvolt_per_K": {"300 K": -572, "600 K": -292, "900 K": -208}, "undoped_seebeck_coefficient_with_scattering_by_density_of_states_microvolt_per_K": {"300 K": -654, "600 K": -308, "900 K": -201}, "undoped_seebeck_coefficient_by_axis_microvolt_per_K": {"a": {"300 K": -428, "600 K": -202, "900 K": -132}, "b": {"300 K": -711, "600 K": -374, "900 K": -273}, "c": {"300 K": -643, "600 K": -340, "900 K": -251}}, "undoped_conductivity_over_relaxation_time_1e18_per_ohm_m_s": {"300 K": 0.00062, "600 K": 0.087, "900 K": 0.52}, "undoped_conductivity_over_relaxation_time_by_axis_1e18_per_ohm_m_s": {"a": {"300 K": 0.0008, "600 K": 0.11, "900 K": 0.65}, "b": {"300 K": 0.00056, "600 K": 0.078, "900 K": 0.46}, "c": {"300 K": 0.00052, "600 K": 0.073, "900 K": 0.44}}, "undoped_carriers_of_each_sign_per_cm3": {"300 K": 1800000000000000.0, "600 K": 2.9e+17, "900 K": 2e+18}, "fermi_level_below_the_valence_band_top_eV": {"300 K": [-0.11, -0.04, 0.03, 0.22], "600 K": [-0.26, -0.14, -0.01, 0.21], "900 K": [-0.36, -0.25, -0.07, 0.2]}, "conductivity_mass_in_electron_masses": {"300 K": [1.0, 1.0, 1.1, 1.8], "600 K": [1.3, 1.3, 1.3, 1.9], "900 K": [1.5, 1.5, 1.5, 1.9]}, "seebeck_mass_in_electron_masses": {"300 K": [1.4, 1.4, 1.3, 1.1], "600 K": [1.3, 1.3, 1.2, 1.1], "900 K": [1.2, 1.2, 1.2, 1.1]}, "highest_power_factor_over_relaxation_time_1e10_W_per_m_K2_s": {"300 K": 5.7, "600 K": 11, "900 K": 17}, "doping_at_that_power_factor_per_cm3": {"300 K": 8e+19, "600 K": 2e+20, "900 K": 4e+20}, "seebeck_coefficient_at_that_power_factor_microvolt_per_K": {"300 K": 172, "600 K": 169, "900 K": 165}, "gap_of_these_bands_eV": 0.42}, "ground_state": {"method": "r²SCAN+rVV10", "program": "dft", "energy_above_hull_meV_per_atom": 15, "magnetic_order": "none"}, "notes_on_the_results": {"notes": ["The undoped crystal's own electrons and holes change the coefficient by 10 μV/K or more up to 10¹⁹ per cm³ at 600 K and up to 10¹⁹ at 900 K, and the second set's often at heavier doping and lower temperature too. Those values, of which some even have their sign reversed, hang on the gap, and on giving electrons and holes the same relaxation time. r²SCAN usually makes a gap too narrow. HSE06 gives these bands a gap of 0.85 eV.", "The bands have a gap of 0.42 eV, against a gap of 0.42 eV without spin–orbit coupling.", "The sums count the calculated bands' states within 1.2 eV of the band edges, with BoltzTraP2's limit on the Fermi function's argument (fd._FD_XMAX) set to 60. For the second set, our script finds the mean squared velocity at each energy in bins of 0.005 meV, on up to eight randomly shifted k-meshes.", "BoltzTraP2 interpolated the bands from 250 k-points that symmetry leaves distinct, and misses further points near the edges by about 1 meV. The crystal's lattice planes lie up to 12.6 Å apart, so each k-point near a band edge was put on a line of 12 across the zone, at right angles to those planes. As a check, the sums were repeated with lines of half as many, and with a Fourier series that is smoother from one line to the next, each time with other random shifts. That changes the given tables of Seebeck coefficients and conductivities by 3% or less, with a coefficient's size taken as at least 86 μV/K and at most 500.", "The values without an axis are for grains of all orientations side by side. It can conduct under 5% as well along b as it does at best, so the coefficient there is of little use, and a few carriers of the other sign can set it.", "The remaining notes are on the crystal's structure and ground state.", "In r²SCAN+rVV10, a gap as narrow as this crystal's is often half the real one, or less."]}, "run_times": {"this_property": ["r²SCAN single point, 2 runs (11 atoms): 13 s (32 k-points) and 19 s (150 k-points) on 4 vCPUs.", "r²SCAN single point with band energies, 2 runs (11 atoms, 72 k-points): 14 s (bands at 15 k-points) and 39 s (bands at 101 k-points) on 4 vCPUs.", "r²SCAN+SOC single point with band energies, 5 runs (11 atoms, 64 k-points): from 36 s (bands at 10 k-points) to 2.2 min (bands at 144 k-points) on 16 vCPUs, summing to 5.8 min.", "BoltzTraP2, band interpolation and Boltzmann transport, 3 runs (11 atoms, 14 bands): from 17 s to 29 s (both of those: 250 irreducible k-points) on 4 vCPUs (AMD EPYC), summing to 72 s.", "Together these used 1.7 vCPU-hours."]}}